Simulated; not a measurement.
{"formula": "V3Ga2N", "space_group": "P4_132", "property": "plasma frequency and Fermi velocity", "method": {"name": "r²SCAN", "program": "The DFT code and BoltzTraP2 26.3.1", "known_error": "In our tests on 28 metals, its plasma frequencies missed the measured ones by 13% in the median and were mostly too high, most of all in the magnets Fe and FeSn, at 1.7 and 2.6 times the measured."}, "notes": ["BoltzTraP2 interpolated the bands from 204 irreducible k-points. The sums over the Fermi surface are at 300 K, without spin–orbit coupling. The plasma frequency is Drude's, unscreened. All electrons are taken to have one mean free path λ, which isn't calculated. Correlations that make electrons heavier are left out."], "values": {"plasma_frequency_eV": 1.35, "rms_fermi_velocity_1e5_m_per_s": 1.45, "resistivity_times_mean_free_path_1e-16_ohm_m2": 43.0}, "structure": {"cell": {"a": 6.557}, "sites": [["V", "12d", 0.125, 0.2071, 0.4571], ["Ga", "8c", 0.0691, 0.0691, 0.0691], ["N", "4a", 0.375, 0.375, 0.375]], "relaxed_in": "r²SCAN", "starting_structure": "a calculated one from the Materials Project"}, "ground_state": {"method": "r²SCAN", "program": "dft", "energy_above_hull_meV_per_atom": 5, "magnetic_order": "none"}, "run_times": {"this_property": ["r²SCAN single point with band energies, 7 runs (24 atoms, 256 k-points): from 14 s (bands at 19 k-points) to 81 s (bands at 320 k-points) on 16 vCPUs (AMD EPYC), summing to 5.6 min.", "BoltzTraP2, band interpolation and Boltzmann transport, 4 runs (24 atoms, 9 bands): from 3 s (19 irreducible k-points) to 4 s (204 irreducible k-points) on 4 vCPUs (AMD EPYC), summing to 13 s.", "Together these used 91 vCPU-minutes."]}}